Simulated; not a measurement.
{"formula": "Zr2V4Co3C3", "space_group": "C2/c", "property": "electric field gradients and quadrupole couplings", "method": {"name": "r²SCAN", "program": "dft", "known_error": "In our tests on 74 crystals, none a known magnet or with a U, 83 quadrupole couplings lay typically 10% from the measured ones, but small ones can be far off, and in four salts with nearly degenerate d orbitals Fe's Mössbauer splittings were mostly 1.6 to 3 times too large."}, "notes": ["The gradients are for atoms at rest. Vzz is the tensor's principal value of largest size. A coupling is the size of eQVzz/h, for the isotope's tabulated quadrupole moment Q (Stone, IAEA, INDC(NDS)-0833, 2021). A site's number counts its element's sites in the structure's order.", "The gradients are those of the magnetic state, whose order, uneven filling of the orbitals or slight distortion can give a site a gradient or an asymmetry that the structure's symmetry forbids. Where it makes a site's atoms differ, the largest is given. An NQR line leaves out the hyperfine field of that order, which would split it.", "The remaining notes are on the crystal's structure and ground state.", "r²SCAN puts the magnetic metals Cr, Fe and Co too low in energy beside many of their compounds, so one that has been made can seem unstable, most of all where that element is among its competing phases.", "r²SCAN can give a metal moments that are too large, or that the real one lacks, and can choose the wrong order."], "caution": "Some of these results are doubtful; see the notes after them.", "structure": {"cell": {"a": 8.986, "b": 5.132, "c": 12.899, "beta": 104.1}, "sites": [["Zr", "8f", 0.0391, 0.0819, 0.8793], ["V", "8f", 0.1116, 0.4086, 0.0848], ["V", "8f", 0.2238, 0.4197, 0.4153], ["Co", "4e", 0, 0.4191, 0.25], ["Co", "8f", 0.251, 0.338, 0.7497], ["C", "4c", 0.25, 0.25, 0], ["C", "8f", 0.0863, 0.2581, 0.5004]], "relaxed_in": "r²SCAN", "starting_structure": "a calculated one from the Open Quantum Materials Database"}, "values": {"sites": {"Zr": {"Vzz_1e21_V_per_m2": 4.44, "asymmetry": 0.4, "isotope": "91Zr", "quadrupole_coupling_size_MHz": 18.9, "highest_NQR_line_MHz": 5.51}, "V1": {"Vzz_1e21_V_per_m2": -1.91, "asymmetry": 0.15, "Vzz_axis": "at 79° to its shortest bond (to C)", "isotope": "51V", "quadrupole_coupling_size_MHz": 2.41, "highest_NQR_line_MHz": 0.515}, "V2": {"Vzz_1e21_V_per_m2": -1.73, "asymmetry": 0.33, "Vzz_axis": "at 72° to its shortest bond (to C)", "isotope": "51V", "quadrupole_coupling_size_MHz": 2.18, "highest_NQR_line_MHz": 0.461}, "Co1": {"Vzz_1e21_V_per_m2": -3.64, "asymmetry": 0.42, "isotope": "59Co", "quadrupole_coupling_size_MHz": 37.0, "highest_NQR_line_MHz": 7.78}, "Co2": {"Vzz_1e21_V_per_m2": -3.24, "asymmetry": 0.44, "isotope": "59Co", "quadrupole_coupling_size_MHz": 32.9, "highest_NQR_line_MHz": 6.9}, "C1": {"Vzz_1e21_V_per_m2": 0.62, "asymmetry": 0.72}, "C2": {"Vzz_1e21_V_per_m2": -0.51, "asymmetry": 0.85}}}, "ground_state": {"method": "r²SCAN", "program": "dft", "energy_above_hull_meV_per_atom": 28, "magnetic_order": "antiferromagnetic", "kind_of_order_is_decided_in_this_method": false}, "notes_on_the_results": {"notes": ["By Löwdin's projections, V1's d orbitals hold 3.90 electrons, and dxy + dx²−y² − (dxz + dyz)/2 − dz² is −0.07, with z along the axis of Vzz; V2's d orbitals hold 3.90 electrons, and dxy + dx²−y² − (dxz + dyz)/2 − dz² is −0.06, with z along the axis of Vzz. These counts move charge from anions to cations, so they compare only between sites with like neighbours, and to about 0.03 electron. A positive imbalance makes Vzz more positive, but uneven p orbitals, which aren't counted, often outweigh it.", "At Zr, Co1, Co2, C1 and C2, a coarser mesh of k-points may change the gradient by up to a quarter, or by 0.04 × 10²¹ V/m² where it is small.", "Where the asymmetry is near 1, Vzz's sign and axis say little.", "The remaining notes are on the crystal's structure and ground state.", "The magnetic order is undecided, since the lowest states are too close to rank with confidence.", "A non-collinear magnetic order, of which none was calculated, is likely to be lower."]}, "run_times": {"this_property": ["r²SCAN single point with electric field gradients, 2 runs (24 atoms, spin-polarised): 5.8 min (300 k-points) and 13 min (735 k-points) on 16 vCPUs (Intel Xeon).", "r²SCAN single point (24 atoms, 300 k-points, spin-polarised): 2.9 min on 16 vCPUs (AMD EPYC).", "Together these used 5.7 vCPU-hours."]}}